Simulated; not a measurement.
{"formula": "HfCo6Si4", "space_group": "P-6m2", "property": "plasma frequency and Fermi velocity", "method": {"name": "r²SCAN", "program": "The DFT code and BoltzTraP2 26.3.1", "known_error": "In our tests on 28 metals, its plasma frequencies missed the measured ones by 13% in the median and were mostly too high, most of all in the magnets Fe and FeSn, at 1.7 and 2.6 times the measured."}, "notes": ["BoltzTraP2 interpolated the bands from 1120 irreducible k-points. The sums over the Fermi surface are at 300 K, without spin–orbit coupling. The plasma frequency is Drude's, unscreened. All electrons are taken to have one mean free path λ, which isn't calculated. Correlations that make electrons heavier are left out.", "These are the figures of the magnetic order that is given, and can change much with that order.", "The remaining notes are on the crystal's structure and ground state.", "r²SCAN puts the magnetic metals Cr, Fe and Co too low in energy beside many of their compounds, so one that has been made can seem unstable, most of all where that element is among its competing phases.", "r²SCAN can give a metal moments that are too large, or that the real one lacks, and can choose the wrong order."], "values": {"plasma_frequency_eV": 1.87, "rms_fermi_velocity_1e5_m_per_s": 2.05, "resistivity_times_mean_free_path_1e-16_ohm_m2": 31.0, "lowest_plasma_frequency_eV": 1.82, "highest_plasma_frequency_eV": 1.9, "resistivity_times_mean_free_path_along_best_axis_1e-16_ohm_m2": 29.2, "resistivity_times_mean_free_path_along_worst_axis_1e-16_ohm_m2": 35.2}, "structure": {"cell": {"a": 6.472, "c": 3.53}, "sites": [["Hf", "1a", 0, 0, 0], ["Co", "3j", 0.5339, 0.4661, 0], ["Co", "3k", 0.2025, 0.7975, 0.5], ["Si", "1c", "1/3", "2/3", 0], ["Si", "3k", 0.8029, 0.1971, 0.5]], "relaxed_in": "r²SCAN", "starting_structure": "a guess, made by putting other elements into a structure that a learned potential had relaxed, and scaling its cell"}, "ground_state": {"method": "r²SCAN", "program": "dft", "energy_above_hull_meV_per_atom": 9, "magnetic_order": "antiferromagnetic"}, "notes_on_the_results": {"notes": ["The plasma frequency is 1.90 eV in the ab plane and 1.82 along c, with a root mean square of 1.87. On their own k-mesh, these sums have 0.37 states per eV and atom at the Fermi level.", "The resistivity times λ is 29.2 × 10⁻¹⁶ Ω m² in the ab plane and 35.2 along c, with a harmonic mean of 31.0."]}, "run_times": {"this_property": ["r²SCAN single point with band energies, 13 runs (22 atoms, 448 k-points, spin-polarised): from 67 s (bands at 84 k-points) to 3.1 min (bands at 320 k-points) on 16 vCPUs (AMD EPYC), summing to 28 min.", "BoltzTraP2, band interpolation and Boltzmann transport, 5 runs (22 atoms, 16 bands): from 4 s (32 irreducible k-points) to 18 s (1,120 irreducible k-points) on 4 vCPUs (AMD EPYC), summing to 39 s.", "Together these used 7.4 vCPU-hours."]}}